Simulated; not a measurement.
{"formula": "LiNbO2", "space_group": "P6_3/mmc", "property": "thermal expansion", "method": {"name": "the quasi-harmonic approximation to first order (Grüneisen's relation), by finite displacements in r²SCAN", "program": "The DFT code for the forces and stresses, with our own scripts for the phonons and their sums", "known_error": "In our test of r²SCAN on 31 insulators without moments, mostly simple and all bonded in three dimensions, the mean coefficient near 300 K was typically 9% from the measured one, and nine in ten were within 20%, while the seven whose axes were compared, all uniaxial, were typically 1 × 10⁻⁶/K off along an axis and 4 at worst, which a crystal that expands more may exceed."}, "notes": ["The phonons are frozen waves at 4 special wavevectors, in supercells of up to 32 atoms, with the crystal pulled and pushed by up to 0.8%.", "The modes and the stiffness are kept as at 0 K, so above 300 K a real crystal's coefficient usually rises further than these do.", "The full quasi-harmonic approximation, which lets the crystal soften as it swells, tends to overshoot in insulators. Here the full approximation takes each frequency as a straight line in the strain. In our test on seven cubic crystals, a fifth to a third of its rise over the first-order value came from that simplification.", "The listed modes are at the volume of 0 K, and their Grüneisen parameters are for pressure from all sides. A single mode's is less sure than a group's, above all at a low frequency.", "Left out are defects, melting and other changes of phase, and any anharmonicity beyond the modes' shift with strain.", "A mean coefficient is over the directions, and at one temperature unless a range is named. The bulk moduli are Reuss's bound. Those at 0 and 300 K are the static lattice's at those temperatures' volumes, so they have only the softening that comes from swelling. The modes are grouped by frequency, and their Grüneisen parameters are weighted by heat capacity. Those, the thermal pressures and any compliances are at the volume of 0 K with zero-point motion, and the mean coefficient is the thermal pressure over three times the modulus there.", "Wavevectors q are in the reciprocal axes of the conventional cell.", "The remaining notes are on the crystal's structure and ground state.", "The gap in r²SCAN is typically 20 to 30% too narrow, by our tests."], "caution": "Some of these results are doubtful; see the notes after them.", "values": {"mean_linear_expansion_at_300_K_1e-6_per_K": 11.5, "expansion_by_axis_at_300_K_1e-6_per_K": {"a": 8.1, "b": 8.1, "c": 18.4}, "thermal_pressure_by_axis_at_300_K_MPa_per_K": {"a": 5.2, "b": 5.2, "c": 5.2}, "compliances_at_0_K_per_TPa": {"S11 + S12": 1.83, "S13": -0.27, "S33": 4.04}, "mean_linear_expansion_by_temperature_1e-6_per_K": {"100 K": 3.5, "200 K": 8.9, "300 K": 11.5, "400 K": 12.8, "500 K": 13.4, "700 K": 14.0, "1000 K": null, "1300 K": null}, "mean_linear_expansion_from_300_to_1000_K_1e-6_per_K": null, "fully_quasi_harmonic_expansion_at_300_K_1e-6_per_K": 12.2, "mean_gruneisen_parameter_at_300_K": 1.62, "mean_frequency_by_half_of_the_modes_cm-1": {"lower": 278, "upper": 491}, "gruneisen_parameter_by_half_of_the_modes": {"lower": 2.1, "upper": 1.0}, "part_of_mean_expansion_by_half_of_the_modes_1e-6_per_K": {"lower": 8.5, "upper": 3.1}, "thermal_pressure_at_300_K_MPa_per_K": 5.2, "zero_point_swelling_percent_of_volume": 1.09, "volume_at_300_K_Å3_per_atom": 9.68, "density_at_300_K_g_per_cm3": 5.66, "static_bulk_modulus_GPa": 158, "bulk_modulus_at_0_K_GPa": 151, "bulk_modulus_at_300_K_GPa": 148, "heat_capacity_at_constant_pressure_at_300_K_J_per_K_mol_atoms": 19.0, "specific_heat_at_300_K_J_per_g_K": 0.577, "calculated_wavevectors": [{"at": "A", "percent_of_zone": 6.2, "modes_as_cm-1_and_gruneisen_parameter": [[47, 3.8], [47, 3.8], [47, 3.8], [47, 3.8], [98, 1.9], [98, 1.9], [212, 4.77], [212, 4.77], [212, 4.77], [212, 4.77], [410, 1.15], [410, 1.15], [410, 1.15], [410, 1.15], [441, 1.13], [441, 1.13], [441, 1.13], [441, 1.13], [519, 1.05], [519, 1.05], [660, 0.87], [660, 0.87], [720, 0.83], [720, 0.83]]}, {"at": "q = (1/4, 0, 1/2)", "percent_of_zone": 37.5, "modes_as_cm-1_and_gruneisen_parameter": [[150, 1.3], [150, 1.3], [170, 1.23], [170, 1.23], [235, 3.82], [235, 3.82], [259, 1.11], [259, 1.11], [315, 2.39], [315, 2.39], [378, 3.2], [378, 3.2], [417, 1.13], [417, 1.13], [443, 1.14], [443, 1.14], [453, 1.07], [453, 1.07], [485, 0.97], [485, 0.97], [544, 0.78], [544, 0.78], [627, 0.81], [627, 0.81]]}, {"at": "L", "percent_of_zone": 18.8, "modes_as_cm-1_and_gruneisen_parameter": [[246, 2.32], [246, 2.32], [249, 0.72], [249, 0.72], [259, 1.99], [259, 1.99], [336, 2.11], [336, 2.11], [361, 2.65], [361, 2.65], [392, 1.94], [392, 1.94], [423, 1.11], [423, 1.11], [437, 1.21], [437, 1.21], [463, 0.99], [463, 0.99], [495, 0.86], [495, 0.86], [532, 1.02], [532, 1.02], [562, 0.8], [562, 0.8]]}, {"at": "q = (1/4, 1/4, 1/2)", "percent_of_zone": 37.5, "modes_as_cm-1_and_gruneisen_parameter": [[230, 1.3], [230, 1.3], [277, 0.89], [277, 0.89], [295, 2.41], [295, 2.41], [330, 1.87], [330, 1.87], [356, 2.48], [356, 2.48], [368, 2.32], [368, 2.32], [436, 1.06], [436, 1.06], [454, 1.12], [454, 1.12], [469, 0.96], [469, 0.96], [476, 1.01], [476, 1.01], [501, 1.05], [501, 1.05], [559, 0.85], [559, 0.85]]}]}, "measured": ["Measured: volume 9.66 Å³/atom (diffraction)."], "structure": {"cell": {"a": 2.903, "c": 10.436}, "sites": [["Li", "2a", 0, 0, 0], ["Nb", "2c", "1/3", "2/3", 0.25], ["O", "4f", "1/3", "2/3", 0.6232]], "relaxed_in": "r²SCAN", "starting_structure": "a measured one from the Crystallography Open Database"}, "ground_state": {"method": "r²SCAN", "program": "dft", "energy_above_hull_meV_per_atom": 0, "magnetic_order": "none"}, "notes_on_the_results": {"notes": ["As a check, a set that samples the zone more coarsely (2 special wavevectors, in supercells of up to 32 atoms) gives a mean coefficient of 11.2 × 10⁻⁶/K and a mean Grüneisen parameter of 1.57. Along an axis the two sets' coefficients differ by up to 1.0 × 10⁻⁶/K. Both sets were chosen by the learned potentials PET-OMAD and PET-MAD, which give 15.6 and 14.7 × 10⁻⁶/K for the mean coefficient, on structures that the potentials relaxed and DFT didn't.", "By 1000 K its length along an axis has changed by over 1.7%, beyond which this first-order theory isn't trusted. At face value, and if the crystal stays solid, its mean coefficients in 10⁻⁶/K are 14.3 at 1000 K, 14.5 at 1300 K and an average of 13.6 from 300 to 1000 K, none of which is counted as a result.", "In the coarser set of wavevectors, the Grüneisen parameters of the groups of modes differ by up to 0.08, and their mean frequencies by up to 1%.", "No mode at these wavevectors has a negative Grüneisen parameter.", "In DFT the crystal has no imaginary mode at the wavevectors that were calculated for these numbers, near the volume that zero-point motion gives it. It is stable throughout the zone in the learned potentials PET-OMAD, PET-MAD and PET-OMat, on structures that the potentials relaxed and DFT didn't.", "A separate calculation of its harmonic spectrum, by frozen waves, found no imaginary mode at its own wavevectors."]}, "run_times": {"this_property": ["The learned potential PET-OMAD, relaxation, and quasi-harmonic phonons in supercells (8-atom unit cell): 2.3 min on 4 vCPUs (Intel Xeon).", "The learned potential PET-MAD, relaxation, and quasi-harmonic phonons in supercells (8-atom unit cell): 3.0 min on 4 vCPUs (Intel Xeon).", "The learned potential PET-OMat, relaxation, and quasi-harmonic phonons in supercells (8-atom unit cell): 2.2 min on 4 vCPUs (Intel Xeon).", "r²SCAN single point, 12 runs (8 atoms, 363 k-points): 3 to 5 s each on 4 vCPUs (AMD EPYC), summing to 49 s.", "r²SCAN single point, 84 runs: from 7 s (16 atoms, 162 k-points, 529 eV cutoff) to 22 s (32 atoms, 99 k-points) on 16 vCPUs (AMD EPYC), summing to 20 min.", "Together these used 5.9 vCPU-hours."]}}